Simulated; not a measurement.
{"material": "amorphous HfSiO₄", "defect": "Y in place of Hf", "method": "These results are calculated by density functional theory, in the hybrid HSE06 unless a key names another functional. The film is modelled by 6 periodic cells, with no surface, which were chosen from 8 for a low energy, a wide gap and few dangling bonds. First the learned potential PET-MAD-S 1.6 quenched them from the melt at about 70 K/ps, with springs to keep hot anions from pairing. r²SCAN then aged each by keeping whichever of over 100 local disturbances lowered it, and r²SCAN+rVV10 relaxed it to zero stress. Plain r²SCAN then relaxed its atoms once more. Each site is a random Hf atom of a cell. The film only relaxes about the defect, and isn't melted or annealed with it, so an impurity that was there during growth may be bonded otherwise. Our plane-wave PAW DFT code relaxed each charge at fixed volume and spin, first in r²SCAN (500 eV) from distorted starts and from the neighbouring charges' structures, and then in HSE06 (450 eV) from the best of those, at Γ. Spin–orbit coupling and zero-point motion are left out. Charged cells have Kumagai and Oba's correction, and vertical levels that of Gake et al., both in our own code, with the film's dielectric constants from perturbation theory in r²SCAN, at Γ in one to three of its cells.", "known_error": "In our tests, mostly on vacancies, H and main-group guests in oxides and nitrides, a site's thermodynamic level in HSE06 moved by 0.05 eV in VASP at the same structures (root mean square), by 0.2 in a cell four times as large, and by 0.2 with 60% more starts, which moved a mean of six sites by 0.1. Most hardly moved, and a few by 1 eV or more. Those starts moved HSE06's vertical levels by 0.4 eV, and formation energies in both HSE06 and r²SCAN by 0.2, apart from two sites in Si₃N₄. Where we compared them, HSE06's gaps of such cells lay from about 1.5 eV under measured ones (SiO₂ and AlN) to about 1 over (Nb₂O₅), so whether a level near an edge is in a real film's gap isn't settled.", "check_against_measurements": "In HSE06, eleven vertical levels in amorphous oxides were 0.9 eV from measured absorption, photoemission and detrapping energies (root mean square), which misses our bar of 0.6, though an absorption also has the attraction that these leave out. The error in a change was 1.2 eV, against 2.1 for predicting none. HSE06's thermodynamic levels in two silicate glasses failed against redox potentials in melts: under 80% of pairs were in order, and changes were worse than predicting none. A melt compensates each charge and these cells don't, and the errors follow the defect's charge, by about 1 eV for each unit.", "definitions": "A level is the Fermi level at which two relaxed charges are equal in energy, whatever barrier lies between them. A vertical level keeps the atoms of its first charge, and has no attraction between electron and hole. Each method's edges are its own highest filled and lowest empty levels of the same cell with nothing added. They can be tail states, and they and the film's own traps can lie on the miscoordinated atoms that a fast quench leaves. U is the level at which a charge gains an electron less that at which it loses one. It is given only at sites where every carrier is on or beside the defect, and the spin on the Y changes in both steps with no bond between anions made or broken, so its mean needn't be the difference of the mean levels. A carrier counts as spread if under about half of it lies in a sphere of 15 atoms' volume. So small a cell can't hold a shallow, hydrogen-like state. A state with no unpaired electron is spin-restricted. Each method has its own state of each charge, which is the lowest that it found, except that one with a spread carrier has to be 0.7 eV lower to count, and one with a carrier trapped elsewhere 0.5 eV. Charges that weren't tried can be lower, as the film itself can trap further carriers. A bond is any contact within 0.45 Å of the covalent radii's sum that no third atom bridges at over 80°. Formation energies have the Fermi level at the method's own valence edge, and exchange atoms with hcp Y and hcp Hf. They leave out what the glass itself gained, where undoing the defect shows a gain. If the Y held all the change, its formal valence would be the charge plus 4. An atom's spin or share is that in its Voronoi cell.", "charges_tried": ["0", "−1"], "site": "2 of 6", "place_angstrom": [6.47, 8.53, 9.3], "bonds_of_the_Hf_that_was_there_in_r2scan": "O at 2.00, O at 2.09, O at 2.12, O at 2.15, O at 2.17, O at 2.24, O at 2.31 Å", "the_host_cells_atoms_by_number_of_bonds_in_r2scan": {"Hf": {"5": 3, "6": 8, "7": 5, "8": 2}, "O": {"2": 35, "3": 32, "4": 5}, "Si": {"4": 18}}, "structure_before_relaxing_made_from_the_r2scan_host": {"lattice_angstrom": [[11.216, -0.168, -0.146], [-0.168, 11.274, -0.493], [-0.139, -0.49, 11.715]], "positions_angstrom": {"Hf1": [1.93, 1.25, 8.39], "Hf2": [2.91, 9.06, 1.54], "Hf3": [10.09, 8.39, 4.92], "Hf4": [0.16, 4.84, 1.02], "Hf5": [9.53, 5.81, 10.0], "Hf6": [2.87, 10.13, 9.76], "Hf7": [6.29, 4.38, 2.33], "Hf8": [3.73, 6.86, 9.02], "Hf9": [10.75, 9.46, 1.72], "Hf10": [5.75, 0.67, 1.84], "Hf11": [1.45, 8.65, 7.02], "Hf12": [9.83, 2.53, 3.53], "Hf13": [9.43, 9.12, 8.58], "Hf14": [6.83, 5.53, 8.17], "Hf15": [1.08, 7.36, 10.75], "Hf16": [6.08, 7.21, 0.32], "Hf17": [0.97, 0.13, 5.03], "O18": [9.74, 5.62, 2.14], "O19": [7.27, 0.01, 6.18], "O20": [1.06, 9.47, 5.3], "O21": [1.35, 10.7, 2.19], "O22": [5.61, 6.73, 10.04], "O23": [9.31, 8.12, 2.23], "O24": [11.22, 6.27, -0.28], "O25": [7.49, 9.39, 7.6], "O26": [4.58, 8.04, 1.12], "O27": [2.6, 1.83, 1.89], "O28": [9.45, 2.21, 8.17], "O29": [4.78, 4.81, 3.42], "O30": [7.71, 4.03, 3.76], "O31": [6.89, 4.81, 6.34], "O32": [3.09, 2.79, 7.92], "O33": [0.94, 1.02, 6.74], "O34": [7.64, 3.45, 0.33], "O35": [2.51, 5.75, 4.5], "O36": [10.19, -0.3, 8.95], "O37": [7.93, 9.89, 9.94], "O38": [8.47, 1.25, 4.09], "O39": [7.17, 4.47, 9.86], "O40": [9.7, 3.88, 11.03], "O41": [3.83, 0.64, 9.33], "O42": [7.16, 6.43, 2.04], "O43": [5.62, 9.14, 5.75], "O44": [0.48, 1.97, 9.48], "O45": [6.55, 2.37, 5.43], "O46": [9.89, 2.95, 1.48], "O47": [4.76, 4.96, 8.35], "O48": [11.25, 4.01, 7.08], "O49": [0.69, 6.78, 6.68], "O50": [2.0, 0.77, -0.49], "O51": [8.05, 7.11, 8.97], "O52": [5.71, 2.35, 10.27], "O53": [11.26, 1.35, 3.76], "O54": [1.95, -0.84, 8.53], "O55": [7.51, 0.28, 1.08], "O56": [3.42, 7.96, 6.87], "O57": [9.55, 10.2, 0.39], "O58": [0.28, 7.05, 3.86], "O59": [8.51, 6.8, -0.02], "O60": [8.97, 4.82, 8.13], "O61": [2.76, 0.8, 4.42], "O62": [4.92, 6.66, 5.15], "O63": [4.0, 4.26, 5.93], "O64": [10.4, 7.92, 9.88], "O65": [4.52, 8.95, 9.31], "O66": [2.79, 6.28, 10.58], "O67": [2.41, 8.95, 11.32], "O68": [0.91, 8.43, 1.08], "O69": [9.02, 3.35, 5.86], "O70": [3.8, 10.9, 1.83], "O71": [0.2, 5.91, 9.16], "O72": [5.77, 7.29, 7.58], "O73": [6.1, 0.27, 3.76], "O74": [1.98, 8.13, 9.0], "O75": [10.45, 9.96, 3.64], "O76": [1.57, 5.7, 2.08], "O77": [9.32, 1.36, 10.7], "O78": [4.89, 0.57, -0.14], "O79": [2.42, 5.34, 7.86], "O80": [9.3, 6.49, 4.73], "O81": [10.82, 4.25, 3.93], "O82": [3.54, 2.85, -0.38], "O83": [6.97, 9.04, -0.13], "O84": [8.25, 8.99, 5.14], "O85": [5.72, 2.57, 1.97], "O86": [-0.79, 8.85, 7.06], "O87": [5.74, 5.06, 0.31], "O88": [2.63, 7.98, 3.17], "O89": [1.11, 3.29, 0.37], "Si90": [7.08, 0.92, 4.85], "Si91": [2.23, 2.15, 0.32], "Si92": [10.29, 5.73, 3.76], "Si93": [9.19, 3.06, 0.0], "Si94": [7.47, 3.69, 5.36], "Si95": [4.91, 7.8, 6.26], "Si96": [8.21, -0.95, 0.35], "Si97": [8.7, 6.79, 1.59], "Si98": [3.6, 4.21, 7.48], "Si99": [6.42, 3.61, 10.97], "Si100": [4.05, 5.35, 4.75], "Si101": [7.13, 9.71, 6.02], "Si102": [10.17, 1.27, 9.29], "Si103": [1.81, 6.64, 3.36], "Si104": [4.61, 1.87, -1.09], "Si105": [2.7, 0.56, 2.85], "Si106": [0.77, 5.55, 7.69], "Si107": [9.69, 3.58, 7.34], "Y108": [6.47, 8.53, 9.3]}}, "gap_in_hse06_ev": 6.01, "gap_in_r2scan_ev": 4.84, "levels": [{"charges": "0/−1", "above_valence_edge_in_hse06_ev": 0.9, "below_conduction_edge_in_hse06_ev": 5.11, "above_valence_edge_in_r2scan_ev": 0.26, "notes_on_hse06": ["Here a carrier lies mainly on the film's atoms beyond the defect's first neighbours at charge 0, in a trap that the film has anyway or that the defect made."]}], "states_in_hse06": [{"charge": "0", "unpaired_electrons": 1, "carriers": "some trapped elsewhere in the film", "lowest_of_the_charges_tried_at_fermi_levels": "below 0.90 eV", "formation_energy_in_r2scan_ev": 2.0, "bonds_of_the_added_Y": "O at 2.11, O at 2.21, O at 2.27, O at 2.27, O at 2.35, O at 2.36, O at 2.48 Å", "atoms_with_most_spin": [{"atom": "O24", "spin": 0.55, "from_the_added_atom_angstrom": 5.9, "bonds": "Hf at 2.08, Hf at 2.09, Hf at 2.33 Å"}, {"atom": "O68", "spin": 0.37, "from_the_added_atom_angstrom": 6.5, "bonds": "Hf at 2.07, Hf at 2.13, Hf at 2.34 Å"}], "other_minima": [{"uncorrected_energy_over_this_in_hse06_ev": 0.08, "unpaired_electrons": 1}, {"uncorrected_energy_over_this_in_hse06_ev": 0.56, "unpaired_electrons": 1}], "unpaired_electrons_tried_in_either_method": [1], "starts": {"HSE06": 3, "r²SCAN": 9}, "largest_force_ev_per_angstrom": 0.04, "relaxed_positions_of_atoms_that_moved_over_0.15_angstrom": {"Hf4": [0.17, 4.76, 1.18], "O24": [11.23, 6.34, -0.1], "O25": [7.62, 9.47, 7.54], "O37": [8.09, 9.93, 10.02], "O40": [9.81, 3.96, 11.11], "O65": [4.31, 8.89, 9.35], "O67": [2.25, 8.96, 11.33], "O68": [0.8, 8.25, 1.01], "O83": [7.03, 9.07, 0.02], "Y108": [6.41, 8.69, 9.3]}}, {"charge": "−1", "unpaired_electrons": 0, "lowest_of_the_charges_tried_at_fermi_levels": "above 0.90 eV", "formation_energy_in_r2scan_ev": 2.27, "correction_included_in_hse06_ev": 0.24, "bonds_of_the_added_Y": "O at 2.11, O at 2.20, O at 2.26, O at 2.27, O at 2.35, O at 2.36, O at 2.50 Å", "unpaired_electrons_tried_in_either_method": [0], "starts": {"HSE06": 1, "r²SCAN": 7}, "largest_force_ev_per_angstrom": 0.03, "relaxed_positions_of_atoms_that_moved_over_0.15_angstrom": {"O37": [8.1, 9.91, 10.03], "O65": [4.32, 8.91, 9.32], "O83": [7.05, 9.08, 0.05], "Y108": [6.42, 8.68, 9.31]}}]}